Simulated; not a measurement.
{"formula": "SrCaPb", "space_group": "Pnma", "property": "electric field gradients and quadrupole couplings", "method": {"name": "r²SCAN", "program": "dft", "known_error": "In our tests on 74 crystals, 83 quadrupole couplings of various elements lay typically 10% from the measured ones, and within 25% four times in five, though small ones can be far off."}, "notes": ["The gradients are for atoms at rest. Vzz is the tensor's principal value of largest size. A coupling is the size of eQVzz/h, for the isotope's tabulated quadrupole moment Q (Stone, IAEA, INDC(NDS)-0833, 2021).", "Spin–orbit coupling is left out, which can move the gradients at and beside Pb. In our tests it moved some heavy elements' by next to nothing, and Bi's in Bi₂Se₃ by over half.", "We haven't compared a gradient at Pb with measurement, so the known error doesn't cover it.", "The remaining notes are on the crystal's structure and ground state.", "Without spin–orbit coupling, the gap in r²SCAN of a compound of Pb, Bi or Po can be far wider than the real one, as it is in PbTe and Bi₂Te₃.", "With spin–orbit coupling a gap in r²SCAN is usually too narrow, so it needn't be nearer the real one than the gap without."], "caution": "Some of these results are doubtful; see the notes after them.", "values": {"sites": {"Sr": {"Vzz_1e21_V_per_m2": 2.41, "asymmetry": 0.5, "isotope": "87Sr", "quadrupole_coupling_size_MHz": 17.7, "highest_NQR_line_MHz": 2.9}, "Ca": {"Vzz_1e21_V_per_m2": 0.73, "asymmetry": 0.38, "Vzz_axis": "at 80° to its shortest bond (to Pb)", "isotope": "43Ca", "quadrupole_coupling_size_MHz": 0.721, "highest_NQR_line_MHz": 0.152}, "Pb": {"Vzz_1e21_V_per_m2": -5.06, "asymmetry": 0.92}}}, "structure": {"cell": {"a": 8.515, "b": 5.21, "c": 9.663}, "sites": [["Sr", "4c", 0.0209, 0.25, 0.1819], ["Ca", "4c", 0.1487, 0.25, 0.5715], ["Pb", "4c", 0.2648, 0.25, 0.8919]], "relaxed_in": "r²SCAN", "starting_structure": "a measured one from the Crystallography Open Database"}, "ground_state": {"method": "r²SCAN", "program": "dft", "energy_above_hull_meV_per_atom": 0, "magnetic_order": "none"}, "notes_on_the_results": {"notes": ["Where the asymmetry is near 1, Vzz's sign and axis say little."]}, "run_times": {"this_property": ["r²SCAN single point with electric field gradients (12 atoms, 90 k-points): 26 s on 4 vCPUs (AMD EPYC)."]}}